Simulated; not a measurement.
{"material": "amorphous SiO₂/largely crystalline HfO₂ with an oxide layer of 75% W and 25% Y", "family": "dipole layers between amorphous silica and largely crystalline hafnia", "design": {"dopant": "Y", "codopant": "W", "share": 75}, "added_cations_1e14_per_cm2": {"W": 5.44, "Y": 1.81}, "method": "Learned potentials made this structure. NEP89 quenched the two films, and PET-MAD relaxed them, and then, with every mass set to 25 u, melted the middle of the stack at 5000 K, held it at 3200 K for 4.5 ps, cooled it to 1400 K in 9 ps and then to 100 K, and relaxed it. r²SCAN at 500 eV (PAW, Γ point, dipole correction) then relaxed it for up to 12 steps, towards 0.12 eV/Å. Atoms tagged 0 stayed where the potentials put them, and those tagged 2 moved as one body. The undoped stacks' and crystalline oxides' values were calculated beforehand in the DFT code, with the same PAW files. A threshold shift is the vacuum step of a blank, which is the same stack with a layer of HfO₂, less this stack's.", "check_against_measurements": "This method missed its check: for six elements, differences between mean shifts were 0.32 V off, where 0.25 was allowed and predicting no change gives 0.44. That supports a large change's direction, and not its size. The other quantities are unchecked. No measured shift was compared for W. Measured with Y alone, in other stacks: −0.14 V for 0.1 nm of its oxide, and −0.22 V for 0.7 nm (Zheng et al., IEEE Transactions on Electron Devices, 2022).", "limits": "There is no silicon channel, gate metal or fixed charge, and the layer was put at the interface by hand. The potentials have no explicit long-range electrostatics. PET-MAD's energies favour large dipoles more than r²SCAN's do, so it probably exaggerates differences between layers. The slab's free faces can set its gap. The melt's height is fixed by an assumed volume for each oxide, which the added thickness mostly repeats.", "note": "This is one small glass. Its step scatters from glass to glass by 0.6 to 1.2 V, depending on the layer, so only the mean of many is a prediction. A state's shares are as the DFT code divides it among the atoms, and another division would give other shares.", "zero_of_the_shifts": "The blank only adds HfO₂ to HfO₂, which should shift nothing, yet its vacuum step lies 0.26 ± 0.05 V from that of the stack with no layer, for an unknown cause. So the zero of these shifts is unsure by about that much, and those from the blank were mostly more negative than the measured ones. This layer's mean shift is negative from the blank and positive from the stack with no layer, so the calculation doesn't show which way it moves a threshold.", "threshold_shift_of_all_cells_V": {"mean": -0.235, "standard_error": 0.076, "cells": 127, "mean_from_the_stack_with_no_layer": 0.027}, "r2SCAN": {"vacuum_step_hafnia_less_silica_eV": -1.893, "slab_gap_eV": 2.831, "highest_filled_state_shares": {"O": 0.95, "Si": 0.0, "Hf": 0.05, "W": 0.0, "Y": 0.0}, "lowest_empty_state_shares": {"O": 0.38, "Si": 0.0, "Hf": 0.06, "W": 0.57, "Y": 0.0}, "threshold_shift_V": 0.035, "largest_force_left_eV_per_angstrom": 0.12, "dopants": {"W": {"effective_coordination_number": 4.46, "oxygen_bond_angstrom": 1.83, "share_of_its_oxygens_on_Si": 0.28, "share_of_its_oxygens_on_Hf": 0.45}, "Y": {"effective_coordination_number": 5.66, "oxygen_bond_angstrom": 2.273, "share_of_its_oxygens_on_Si": 0.09, "share_of_its_oxygens_on_Hf": 0.45}}, "Si_O_Si_bridges": 43, "oxygens_on_one_Si": 10, "O_O_bonds": 0}, "structure_from_the_learned_potentials": {"cell_angstrom": [10.5, 10.5, 31.0], "elements": "O O Si O Si O O O O O Si Si O O O O O O O Si O O Si O O O O O Si O O O O Si O Si O Si O O Si O O O Si O O O Si O Si Si Si Si Si O O O O O O O O O Si Si Si Si O Si O Si Hf O O O Hf Hf O O O O O O Hf Hf O O O O O O O O O O O O O O O Hf Hf O O Hf Hf O O Hf Hf O O O Hf O O Hf Hf Hf O Hf O O O O O Hf O O Hf Hf O Hf O O O O Hf Hf O O Hf Hf O O O O O O W O O O O W O O W O O O O O O O W W Y Y W O O", "tags": "00010011011110000011101100110101000001010110010010111111110011111000000011221221212122212111122122222211211112222122112211212112221121111212111211111111111111111111111111111", "positions_angstrom": [[3.497, 2.172, 6.562], [4.709, 10.22, 8.889], [0.591, 2.062, 8.924], [7.405, 2.544, 9.686], [2.102, 1.363, 6.572], [1.678, 7.81, 5.464], [0.785, 2.078, 10.5], [4.042, 5.041, 12.953], [9.574, 1.588, 8.58], [8.594, 0.343, 10.762], [6.048, 3.401, 9.512], [10.323, 5.606, 11.961], [5.534, 3.864, 10.977], [1.025, 2.388, 5.907], [9.637, 4.157, 6.655], [4.038, 8.484, 6.116], [7.383, 0.137, 8.531], [5.687, 0.768, 6.722], [6.409, 6.136, 12.086], [5.092, 5.252, 11.719], [10.407, 6.051, 10.416], [10.448, 8.305, 9.197], [4.8, 10.079, 10.626], [0.128, 1.68, 12.977], [1.365, 6.654, 7.845], [8.922, 6.267, 8.276], [8.117, 7.358, 10.345], [3.54, 0.1, 11.562], [2.509, 8.99, 6.222], [8.484, 0.172, 13.282], [2.26, 10.498, 5.697], [6.154, 0.138, 11.374], [4.19, 7.248, 8.493], [8.236, 1.189, 9.399], [9.948, 6.637, 5.929], [6.011, 10.142, 7.863], [7.526, 5.428, 6.235], [3.884, 7.402, 10.047], [5.747, 3.474, 6.637], [4.826, 8.461, 10.805], [4.978, 2.168, 7.177], [2.12, 4.674, 14.653], [10.049, 4.008, 11.988], [4.911, 2.234, 8.82], [9.001, 5.64, 6.784], [10.042, 9.004, 14.91], [5.216, 6.1, 6.597], [1.629, 1.094, 8.121], [0.614, 2.772, 11.945], [0.963, 3.523, 8.284], [7.721, 7.096, 11.898], [9.474, 7.036, 9.542], [3.018, 0.142, 13.134], [2.435, 4.78, 13.052], [9.422, 4.859, 18.13], [4.121, 5.958, 10.651], [2.335, 7.852, 10.122], [6.503, 6.301, 15.755], [6.573, 4.87, 8.69], [2.074, 9.091, 7.775], [4.054, 9.96, 14.248], [3.138, 1.597, 13.908], [9.034, 6.396, 12.606], [1.309, 5.895, 12.601], [7.654, 10.188, 11.942], [6.244, 4.941, 7.083], [4.938, 7.596, 7.125], [1.471, 7.997, 8.77], [6.199, 8.6, 7.397], [1.042, 6.544, 6.246], [1.518, 5.007, 5.962], [0.704, 3.779, 6.682], [7.911, 6.211, 20.267], [2.33, 4.033, 17.175], [6.342, 6.456, 23.72], [9.842, 3.934, 23.531], [4.664, 6.136, 20.119], [8.092, 5.341, 24.013], [8.087, 9.22, 25.466], [4.624, 10.234, 21.916], [6.342, 3.932, 23.529], [6.57, 1.916, 19.988], [2.841, 6.456, 23.722], [6.327, 4.798, 20.142], [4.591, 5.342, 24.012], [1.09, 0.094, 23.998], [8.094, 6.781, 25.533], [3.24, 4.615, 19.656], [9.84, 1.213, 23.712], [7.903, 7.837, 21.616], [8.137, 10.419, 21.894], [0.493, 5.289, 18.19], [2.568, 0.248, 16.565], [4.589, 9.221, 25.47], [4.591, 6.781, 25.536], [1.025, 10.36, 21.902], [6.338, 9.184, 23.517], [4.589, 3.967, 25.482], [9.841, 6.459, 23.711], [4.589, 1.526, 25.527], [9.842, 9.187, 23.515], [6.342, 7.931, 25.103], [0.838, 0.784, 20.224], [4.796, 8.155, 16.921], [2.841, 9.182, 23.516], [6.159, 8.93, 21.279], [9.821, 8.683, 21.474], [0.794, 7.957, 18.197], [10.154, 1.065, 15.509], [1.09, 5.342, 24.011], [9.842, 7.929, 25.098], [1.092, 3.968, 25.483], [1.09, 1.525, 25.529], [4.175, 2.021, 18.776], [2.841, 7.93, 25.103], [2.84, 1.208, 23.711], [4.587, 7.685, 21.534], [6.218, 3.391, 21.518], [9.841, 2.675, 25.111], [6.341, 2.674, 25.109], [5.316, 0.366, 16.632], [9.876, 3.681, 21.406], [8.09, 3.967, 25.485], [9.654, 2.005, 19.814], [2.839, 3.932, 23.527], [2.474, 6.811, 16.465], [1.253, 7.927, 21.365], [4.589, 0.092, 23.997], [1.086, 6.78, 25.533], [6.34, 1.209, 23.715], [5.516, 0.562, 18.653], [3.071, 9.061, 21.179], [8.091, 1.525, 25.531], [1.153, 6.595, 19.767], [9.149, 4.467, 19.689], [9.186, 3.631, 17.087], [3.028, 7.373, 19.584], [1.09, 9.22, 25.469], [4.212, 3.727, 17.817], [8.091, 0.095, 23.997], [6.311, 7.346, 19.607], [4.512, 5.068, 21.907], [2.928, 3.684, 21.431], [2.841, 2.674, 25.107], [9.68, 10.071, 19.971], [4.466, 2.506, 21.554], [6.308, 3.278, 17.415], [8.148, 2.419, 21.705], [1.229, 2.539, 21.163], [2.07, 3.431, 12.262], [8.166, 0.98, 20.347], [4.571, 9.547, 19.454], [7.848, 1.037, 17.965], [2.199, 10.122, 19.535], [4.119, 2.648, 16.029], [6.195, 7.123, 17.22], [0.995, 5.067, 21.563], [7.532, 8.372, 17.257], [1.537, 5.376, 16.236], [7.046, 10.047, 19.758], [5.039, 5.67, 18.037], [7.466, 8.619, 12.365], [9.744, 7.083, 20.18], [1.492, 10.088, 13.381], [10.361, 5.943, 15.847], [7.446, 2.026, 15.218], [10.215, 0.129, 14.074], [7.754, 2.452, 16.834], [9.594, 7.864, 16.758], [2.846, 8.791, 17.797], [3.88, 0.907, 15.588], [8.352, 6.073, 18.018], [8.251, 5.048, 21.933]]}, "structure_after_r2SCAN": {"cell_angstrom": [10.5, 10.5, 31.0], "elements": "O O Si O Si O O O O O Si Si O O O O O O O Si O O Si O O O O O Si O O O O Si O Si O Si O O Si O O O Si O O O Si O Si Si Si Si Si O O O O O O O O O Si Si Si Si O Si O Si Hf O O O Hf Hf O O O O O O Hf Hf O O O O O O O O O O O O O O O Hf Hf O O Hf Hf O O Hf Hf O O O Hf O O Hf Hf Hf O Hf O O O O O Hf O O Hf Hf O Hf O O O O Hf Hf O O Hf Hf O O O O O O W O O O O W O O W O O O O O O O W W Y Y W O O", "tags": "00010011011110000011101100110101000001010110010010111111110011111000000011221221212122212111122122222211211112222122112211212112221121111212111211111111111111111111111111111", "positions_angstrom": [[3.497, 2.172, 6.562], [4.709, 10.22, 8.889], [0.591, 2.062, 8.924], [7.406, 2.542, 9.688], [2.102, 1.363, 6.572], [1.678, 7.81, 5.464], [0.755, 2.055, 10.503], [4.093, 5.055, 12.941], [9.574, 1.588, 8.58], [8.6, 0.334, 10.749], [6.052, 3.4, 9.505], [10.364, 5.635, 11.955], [5.557, 3.869, 10.972], [1.025, 2.388, 5.907], [9.637, 4.157, 6.655], [4.038, 8.484, 6.116], [7.383, 0.137, 8.531], [5.687, 0.768, 6.722], [6.449, 6.147, 12.068], [5.136, 5.263, 11.702], [10.416, 6.046, 10.4], [10.448, 8.305, 9.197], [4.812, 10.074, 10.595], [0.201, 1.744, 13.009], [1.365, 6.654, 7.845], [8.922, 6.267, 8.276], [8.136, 7.388, 10.346], [3.521, 0.121, 11.446], [2.509, 8.99, 6.222], [8.515, 0.209, 13.245], [2.26, 10.498, 5.697], [6.157, 0.132, 11.37], [4.19, 7.248, 8.493], [8.236, 1.189, 9.399], [9.948, 6.637, 5.929], [6.011, 10.142, 7.863], [7.526, 5.428, 6.235], [3.891, 7.405, 10.045], [5.747, 3.474, 6.637], [4.84, 8.461, 10.801], [4.978, 2.168, 7.177], [2.151, 4.545, 14.535], [10.09, 4.037, 12.007], [4.911, 2.234, 8.82], [9.001, 5.64, 6.784], [10.091, 8.983, 14.734], [5.216, 6.1, 6.597], [1.629, 1.094, 8.121], [0.652, 2.806, 11.921], [0.963, 3.523, 8.284], [7.754, 7.113, 11.898], [9.482, 7.037, 9.537], [3.011, 0.146, 13.009], [2.488, 4.784, 12.964], [9.498, 4.818, 17.908], [4.146, 5.963, 10.648], [2.34, 7.849, 10.12], [6.678, 6.331, 15.474], [6.573, 4.87, 8.69], [2.074, 9.091, 7.775], [4.097, 9.966, 14.073], [3.156, 1.599, 13.765], [9.077, 6.427, 12.598], [1.364, 5.923, 12.568], [7.66, 10.192, 11.927], [6.244, 4.941, 7.083], [4.938, 7.596, 7.125], [1.471, 7.997, 8.77], [6.199, 8.6, 7.397], [1.042, 6.544, 6.246], [1.518, 5.007, 5.962], [0.704, 3.779, 6.682], [8.006, 6.192, 20.029], [2.38, 3.882, 17.047], [6.444, 6.414, 23.46], [9.944, 3.891, 23.27], [4.758, 6.107, 19.864], [8.194, 5.298, 23.752], [8.19, 9.178, 25.206], [4.719, 10.192, 21.646], [6.444, 3.889, 23.268], [6.689, 1.904, 19.73], [2.944, 6.413, 23.462], [6.425, 4.771, 19.889], [4.693, 5.299, 23.752], [1.192, 0.051, 23.738], [8.197, 6.739, 25.272], [3.39, 4.563, 19.406], [9.943, 1.17, 23.452], [7.999, 7.805, 21.386], [8.311, 10.387, 21.638], [0.574, 5.23, 18.017], [2.696, 0.272, 16.406], [4.691, 9.178, 25.21], [4.694, 6.738, 25.275], [1.108, 10.358, 21.628], [6.441, 9.142, 23.256], [4.692, 3.925, 25.221], [9.944, 6.416, 23.45], [4.691, 1.483, 25.267], [9.944, 9.145, 23.254], [6.444, 7.888, 24.842], [0.95, 0.759, 19.931], [4.892, 8.116, 16.612], [2.944, 9.139, 23.256], [6.246, 8.877, 21.034], [9.896, 8.69, 21.202], [0.892, 7.929, 17.943], [10.162, 1.012, 15.499], [1.192, 5.299, 23.751], [9.944, 7.886, 24.837], [1.194, 3.925, 25.223], [1.193, 1.482, 25.269], [4.334, 1.984, 18.516], [2.944, 7.888, 24.843], [2.942, 1.166, 23.45], [4.666, 7.644, 21.285], [6.331, 3.366, 21.259], [9.943, 2.632, 24.85], [6.443, 2.631, 24.848], [5.462, 0.345, 16.37], [10.004, 3.652, 21.151], [8.192, 3.924, 25.224], [9.76, 2.0, 19.574], [2.942, 3.889, 23.267], [2.619, 6.636, 16.367], [1.333, 7.915, 21.111], [4.692, 0.05, 23.736], [1.188, 6.738, 25.272], [6.443, 1.166, 23.454], [5.651, 0.499, 18.39], [3.16, 9.027, 20.916], [8.193, 1.483, 25.27], [1.232, 6.618, 19.507], [9.218, 4.436, 19.466], [9.315, 3.586, 16.868], [3.119, 7.345, 19.334], [1.192, 9.177, 25.209], [4.331, 3.685, 17.579], [8.193, 0.052, 23.737], [6.404, 7.32, 19.382], [4.616, 5.037, 21.654], [3.05, 3.635, 21.176], [2.943, 2.632, 24.846], [9.78, 10.064, 19.676], [4.585, 2.47, 21.324], [6.458, 3.291, 17.188], [8.255, 2.372, 21.469], [1.353, 2.512, 20.886], [2.125, 3.471, 12.118], [8.272, 0.974, 20.105], [4.666, 9.499, 19.149], [7.93, 0.987, 17.731], [2.29, 10.055, 19.28], [4.265, 2.674, 15.777], [6.287, 7.092, 16.954], [1.088, 5.032, 21.335], [7.603, 8.357, 17.078], [1.61, 5.255, 16.124], [7.13, 10.021, 19.558], [5.167, 5.654, 17.773], [7.497, 8.632, 12.382], [9.818, 7.095, 19.905], [1.496, 10.094, 13.275], [10.463, 5.9, 15.704], [7.529, 2.05, 14.981], [10.242, 0.153, 14.012], [7.872, 2.416, 16.603], [9.647, 7.831, 16.54], [2.96, 8.751, 17.536], [3.992, 0.92, 15.397], [8.426, 6.024, 17.784], [8.339, 5.005, 21.681]]}, "run_times": ["melt and quench of 2 cells with the learned potential PET-MAD, 64 runs (173 atoms): 2,105 to 6,368 s each on 4 vCPUs (AMD EPYC, Intel Xeon).", "r²SCAN relaxation, 128 runs (173 atoms): 142 to 796 s each on 16 vCPUs (AMD EPYC, Intel Xeon).", "HSE06 single point, 4 runs (173 atoms): 520 to 941 s each on 16 vCPUs (AMD EPYC, Intel Xeon)."]}